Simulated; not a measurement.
{"series": "Sn in place of Si at the grain boundaries of NiSi (MnP type)", "what_changes": "the boundary", "about": "These values are gathered from the members' own records, and the series may have further members that aren't given here. A pair of members is compared in the methods that have both. The methods disagree on it if two put it in opposite orders, each by more than any stated margin, and it's otherwise too close to tell if one is within that margin. Signs are counted likewise. A percentage is null where the mean size is within the margin. Agreement between methods doesn't show that they're right.", "quantities": [{"quantity": "segregation energy, in eV: the guest's lowest form at the boundary less its lowest in the bulk, so negative where it's bound", "methods_and_checks": ["r²SCAN relaxations, from a learned potential's search, with the other methods as single points on those structures, scaled to their own lattices. They're at 0 K, with one guest in a small periodic cell. A guest is kept to its named sort of site, in the bulk too, though it may prefer another. In our tests on 6 cases in conducting compounds, twice the area moved the lowest segregation energy by 0.03 eV on average (3% of the mean size, and at most 0.05 eV), and the change in the work of separation by 0.02 eV on average (2% of the mean size, and at most 0.03 eV). Harder searches on other potentials found a form over 0.05 eV lower, in the bulk or at the boundary, in 1 of 20 random cases, and on the faces in 1 of 20. The wider cells were of NiAl, RuAl and TiN, the searches were in those, ZrN and TaN, and neither had a silicide or an antisite. Too few measurements could be compared to pass or fail our segregation energies in conducting compounds. Against the only one, a loosely measured free energy in NiAl, r²SCAN bound the guest too strongly, by 438% of the measured size."], "members": [{"member": "(011) twin boundary", "r²SCAN": -0.15, "PBEsol": -0.12, "RPBE": -0.13}, {"member": "(110) twin boundary", "r²SCAN": -0.12, "PBEsol": -0.1, "RPBE": -0.11}], "agreement": {"margin": 0.05, "all methods": {"on_each_member's_sign": {"agree": 2, "disagree": 0}, "on_each_pair's_order": {"agree": 0, "disagree": 0, "too_close_to_tell": 1}}, "PBEsol against r²SCAN": {"on_each_member's_sign": {"agree": 2, "disagree": 0}, "on_each_pair's_order": {"agree": 0, "disagree": 0, "too_close_to_tell": 1}, "mean_difference": 0.025, "mean_absolute_difference_as_percent_of_the_mean_size": 18.5, "mean_absolute_difference_in_changes_between_members_as_percent_of_their_mean_size": null}, "RPBE against r²SCAN": {"on_each_member's_sign": {"agree": 2, "disagree": 0}, "on_each_pair's_order": {"agree": 0, "disagree": 0, "too_close_to_tell": 1}, "mean_difference": 0.015, "mean_absolute_difference_as_percent_of_the_mean_size": 11.1, "mean_absolute_difference_in_changes_between_members_as_percent_of_their_mean_size": null}}}, {"quantity": "change in the ideal work of separation, in eV for each guest, when the boundary is parted into two free faces, with the guest in its lowest form on or just under either face", "methods_and_checks": ["r²SCAN relaxations, from a learned potential's search, with the other methods as single points on those structures, scaled to their own lattices. They're at 0 K, with one guest in a small periodic cell. A guest is kept to its named sort of site, in the bulk too, though it may prefer another. In our tests on 6 cases in conducting compounds, twice the area moved the lowest segregation energy by 0.03 eV on average (3% of the mean size, and at most 0.05 eV), and the change in the work of separation by 0.02 eV on average (2% of the mean size, and at most 0.03 eV). Harder searches on other potentials found a form over 0.05 eV lower, in the bulk or at the boundary, in 1 of 20 random cases, and on the faces in 1 of 20. The wider cells were of NiAl, RuAl and TiN, the searches were in those, ZrN and TaN, and neither had a silicide or an antisite. Too few measurements could be compared to pass or fail our changes to cohesion in conducting compounds. r²SCAN had the right sign for 0 of 2 guests that mechanical tests find to strengthen NiAl's boundaries, or for 2 of 2 with the guest left where the cut finds it. No other compound was checked."], "members": [{"member": "(011) twin boundary", "r²SCAN": -1.55, "PBEsol": -1.5, "RPBE": -1.49}, {"member": "(110) twin boundary", "note": "Relaxed again without the guest, the host of the lowest form on the faces ends in another form, 0.33 eV below the clean parted cell in r²SCAN. The guest's energies there count from that host. If it takes that form only once the guest has gone, they're too high by as much. Relaxed again without the guest, the host of the form that the cut leaves ends in another form, 0.30 eV below the clean parted cell in r²SCAN. The guest's energies there count from that host. If it takes that form only once the guest has gone, they're too high by as much. So its faces are metastable, and the value of a guest that disturbs them is unsure by up to about 0.3 eV.", "r²SCAN": -1.62, "PBEsol": -1.59, "RPBE": -1.57}], "agreement": {"margin": 0.05, "all methods": {"on_each_member's_sign": {"agree": 2, "disagree": 0}, "on_each_pair's_order": {"agree": 1, "disagree": 0}}, "PBEsol against r²SCAN": {"on_each_member's_sign": {"agree": 2, "disagree": 0}, "on_each_pair's_order": {"agree": 1, "disagree": 0}, "mean_difference": 0.04, "mean_absolute_difference_as_percent_of_the_mean_size": 2.5, "mean_absolute_difference_in_changes_between_members_as_percent_of_their_mean_size": 28.6}, "RPBE against r²SCAN": {"on_each_member's_sign": {"agree": 2, "disagree": 0}, "on_each_pair's_order": {"agree": 1, "disagree": 0}, "mean_difference": 0.055, "mean_absolute_difference_as_percent_of_the_mean_size": 3.5, "mean_absolute_difference_in_changes_between_members_as_percent_of_their_mean_size": 14.3}}}]}